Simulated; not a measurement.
{"series": "Knocking S, kicked with any ligands of its own, off MoS₂, along the normal", "what_changes": "the face and its ending, and with them the slab", "about": "These values are gathered from the members' own records, and the series may have further members that aren't given here. A pair of members is compared in the methods that have both. The methods disagree on it if two put it in opposite orders, each by more than any stated margin, and it's otherwise too close to tell if one is within that margin. Signs are counted likewise. A percentage is null where the mean size is within the margin. Agreement between methods doesn't show that they're right.", "quantities": [{"quantity": "the least kick that takes it off, in eV", "methods_and_checks": [{"for": ["a monolayer of MoS₂, with one top S in 16 missing: S from atom 36, with 3 bonds to Mo"], "about": "Molecular dynamics in r²SCAN in VASP, on few k-points, with each threshold found to within 3%. Where surfaces are compared, each has one site, chosen for its few bonds to the host, and beside a foreign atom if any is. It needn't be the easiest site. A group's atoms all get the same velocity, and the threshold for a recoil of just one of them could be quite different. A sample was searched again in other functionals. Three thresholds in r²SCAN were checked against electron-beam damage. A threshold's largest part is the energy to free an atom, which was checked by 24 elements' cohesive energies, without zero-point or spin–orbit terms. In r²SCAN those are a mean of 0.36 eV (6%) off, and the differences between elements 0.51 eV (25%), of which 94% have the right sign. The three thresholds meet the marks that were set beforehand, and those differences miss theirs, of 20%. Neither check has a surface of this sort, so it's unchecked."}, {"for": ["a monolayer of MoS₂: S from atom 33, with 3 bonds to Mo"], "about": "Molecular dynamics in r²SCAN in VASP, on few k-points, with each threshold found to within 3%. Where surfaces are compared, each has one site, chosen for its few bonds to the host, and beside a foreign atom if any is. It needn't be the easiest site. A group's atoms all get the same velocity, and the threshold for a recoil of just one of them could be quite different. A sample was searched again in other functionals. Three thresholds in r²SCAN were checked against electron-beam damage. A threshold's largest part is the energy to free an atom, which was checked by 24 elements' cohesive energies, without zero-point or spin–orbit terms. In r²SCAN those are a mean of 0.36 eV (6%) off, and the differences between elements 0.51 eV (25%), of which 94% have the right sign. Those differences miss the mark of 20% that was set beforehand. The three thresholds meet theirs, which counts as a pass for a compound's bare sheet, though only one of them is such a sheet."}], "members": [{"member": "a monolayer of MoS₂, with one top S in 16 missing: S from atom 36, with 3 bonds to Mo", "r²SCAN": 6.43}, {"member": "a monolayer of MoS₂: S from atom 33, with 3 bonds to Mo", "r²SCAN": 6.35}]}, {"quantity": "the frozen removal energy, in eV", "methods_and_checks": ["In VASP, on few k-points. The energy to take the kicked atoms far away with every atom frozen, theirs and the slab's, as single points on the r²SCAN structure. The slab and the free atoms are each neutral, and each the lowest that a few starting spins led to. The other methods start from r²SCAN's electronic states, and only rVV10 has long-range dispersion. Nothing relaxes, so it's more than a desorption energy. It can't be measured."], "members": [{"member": "a monolayer of MoS₂, with one top S in 16 missing: S from atom 36, with 3 bonds to Mo", "r²SCAN": 6.09, "r²SCAN+rVV10": 6.3, "PBEsol": 6.69, "RPBE": 5.44, "HSE06": 6.14}, {"member": "a monolayer of MoS₂: S from atom 33, with 3 bonds to Mo", "r²SCAN": 6.03, "r²SCAN+rVV10": 6.25, "PBEsol": 6.65, "RPBE": 5.38, "HSE06": 6.08}], "agreement": {"margin": 0.1, "all methods": {"on_each_member's_sign": {"agree": 2, "disagree": 0}, "on_each_pair's_order": {"agree": 0, "disagree": 0, "too_close_to_tell": 1}}, "r²SCAN+rVV10 against r²SCAN": {"on_each_member's_sign": {"agree": 2, "disagree": 0}, "on_each_pair's_order": {"agree": 0, "disagree": 0, "too_close_to_tell": 1}, "mean_difference": 0.215, "mean_absolute_difference_as_percent_of_the_mean_size": 3.5, "mean_absolute_difference_in_changes_between_members_as_percent_of_their_mean_size": null}, "PBEsol against r²SCAN": {"on_each_member's_sign": {"agree": 2, "disagree": 0}, "on_each_pair's_order": {"agree": 0, "disagree": 0, "too_close_to_tell": 1}, "mean_difference": 0.61, "mean_absolute_difference_as_percent_of_the_mean_size": 10.1, "mean_absolute_difference_in_changes_between_members_as_percent_of_their_mean_size": null}, "RPBE against r²SCAN": {"on_each_member's_sign": {"agree": 2, "disagree": 0}, "on_each_pair's_order": {"agree": 0, "disagree": 0, "too_close_to_tell": 1}, "mean_difference": -0.65, "mean_absolute_difference_as_percent_of_the_mean_size": 10.7, "mean_absolute_difference_in_changes_between_members_as_percent_of_their_mean_size": null}, "HSE06 against r²SCAN": {"on_each_member's_sign": {"agree": 2, "disagree": 0}, "on_each_pair's_order": {"agree": 0, "disagree": 0, "too_close_to_tell": 1}, "mean_difference": 0.05, "mean_absolute_difference_as_percent_of_the_mean_size": 0.8, "mean_absolute_difference_in_changes_between_members_as_percent_of_their_mean_size": null}}}]}